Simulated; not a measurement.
{"material": "amorphous SiO₂/largely crystalline HfO₂ with an oxide layer of 75% Sr and 25% V", "family": "dipole layers between amorphous silica and largely crystalline hafnia", "design": {"dopant": "V", "codopant": "Sr", "share": 75}, "added_cations_1e14_per_cm2": {"Sr": 5.44, "V": 1.81}, "method": "Learned potentials made this structure. NEP89 quenched the two films, and PET-MAD relaxed them, and then, with every mass set to 25 u, melted the middle of the stack at 5000 K, held it at 3200 K for 4.5 ps, cooled it to 1400 K in 9 ps and then to 100 K, and relaxed it. r²SCAN at 500 eV (PAW, Γ point, dipole correction) then relaxed it for up to 12 steps, towards 0.12 eV/Å. Atoms tagged 0 stayed where the potentials put them, and those tagged 2 moved as one body. The undoped stacks' and crystalline oxides' values were calculated beforehand in the DFT code, with the same PAW files. A threshold shift is the vacuum step of a blank, which is the same stack with a layer of HfO₂, less this stack's.", "check_against_measurements": "This method missed its check: for six elements, differences between mean shifts were 0.32 V off, where 0.25 was allowed and predicting no change gives 0.44. That supports a large change's direction, and not its size. The other quantities are unchecked. Measured with Sr alone, in other stacks: the most negative of five caps of unknown dose (Kirsch et al., Applied Physics Letters, 2008), whose shifts were 0.25 to 0.6 V in size (Sivasubramani et al., VLSI Symposium 2007). No measured shift was compared for V.", "limits": "There is no silicon channel, gate metal or fixed charge, and the layer was put at the interface by hand. The potentials have no explicit long-range electrostatics. PET-MAD's energies favour large dipoles more than r²SCAN's do, so it probably exaggerates differences between layers. The slab's free faces can set its gap. The melt's height is fixed by an assumed volume for each oxide, which the added thickness mostly repeats.", "note": "This is one small glass. Its step scatters from glass to glass by 0.6 to 1.2 V, depending on the layer, so only the mean of many is a prediction. A state's shares are as the DFT code divides it among the atoms, and another division would give other shares.", "zero_of_the_shifts": "The blank only adds HfO₂ to HfO₂, which should shift nothing, yet its vacuum step lies 0.26 ± 0.05 V from that of the stack with no layer, for an unknown cause. So the zero of these shifts is unsure by about that much, and those from the blank were mostly more negative than the measured ones.", "threshold_shift_of_all_cells_V": {"mean": -0.966, "standard_error": 0.083, "cells": 128, "mean_from_the_stack_with_no_layer": -0.702}, "r2SCAN": {"vacuum_step_hafnia_less_silica_eV": -0.379, "slab_gap_eV": 2.667, "highest_filled_state_shares": {"O": 0.94, "Si": 0.0, "Hf": 0.06, "Sr": 0.0, "V": 0.0}, "lowest_empty_state_shares": {"O": 0.29, "Si": 0.0, "Hf": 0.04, "Sr": 0.0, "V": 0.67}, "threshold_shift_V": -1.044, "largest_force_left_eV_per_angstrom": 0.723, "dopants": {"Sr": {"effective_coordination_number": 5.08, "oxygen_bond_angstrom": 2.518, "share_of_its_oxygens_on_Si": 0.55, "share_of_its_oxygens_on_Hf": 0.5}, "V": {"effective_coordination_number": 3.79, "oxygen_bond_angstrom": 1.715, "share_of_its_oxygens_on_Si": 0.0, "share_of_its_oxygens_on_Hf": 0.62}}, "Si_O_Si_bridges": 43, "oxygens_on_one_Si": 10, "O_O_bonds": 0}, "structure_from_the_learned_potentials": {"cell_angstrom": [10.5, 10.5, 29.0], "elements": "O O Si O O O O O O Si Si O Si Si Si O O O Si O O O Si O O O Si Si O O Si O O O Si O Si O O Si O O O O O Si O Si O Si Si O O Si Si Si O O O O O Si O O O O Si Si O O O O Hf Hf O Hf O O Hf O Hf O O Hf Hf O Hf O Hf O O O O O O Hf O O O O O Hf O Hf O O Hf Hf O O Hf O O O O O O O O O Hf O O O O Hf O O Hf Hf Hf O O Hf O Hf Hf O O O O O Hf O O Sr Sr Sr O O O Sr O O O Sr O O V O V Sr O", "tags": "1000010001111101010001000001111010010001110111011001110010010001001010101112121211112221212222111111221111212121222121221211221211112222222211221111111111111111111", "positions_angstrom": [[5.351, 4.477, 10.017], [2.27, 1.735, 8.246], [4.449, 5.534, 6.048], [8.019, 7.15, 5.055], [8.524, 3.012, 6.28], [1.094, 4.176, 10.181], [5.318, 6.712, 5.307], [0.569, 9.319, 8.495], [6.514, 10.289, 7.546], [2.676, 0.722, 9.458], [2.648, 7.656, 11.753], [5.807, 8.673, 9.571], [8.368, 2.408, 15.351], [0.706, 10.107, 11.751], [6.81, 8.898, 8.363], [9.21, 3.291, 11.201], [5.598, 1.404, 5.682], [8.329, 9.048, 8.982], [6.651, 0.181, 5.947], [6.735, 7.722, 7.253], [9.37, 0.597, 7.699], [5.578, 10.408, 11.606], [8.494, 4.187, 7.392], [1.124, 5.967, 8.171], [9.398, 8.479, 6.746], [2.342, 7.92, 7.024], [1.857, 1.486, 6.658], [9.924, 4.059, 9.961], [3.86, 1.417, 10.298], [2.794, 6.613, 12.957], [8.605, 4.064, 12.601], [7.057, 4.287, 8.093], [10.471, 7.075, 16.159], [2.818, 5.676, 5.954], [5.484, 4.293, 8.437], [2.839, 4.431, 14.338], [4.62, 2.615, 6.18], [8.17, 0.663, 5.511], [8.886, 5.684, 6.976], [5.597, 8.796, 11.172], [1.758, 8.921, 12.178], [4.46, 4.536, 12.391], [1.88, 10.378, 6.426], [4.112, 8.179, 11.368], [9.833, 5.736, 10.057], [0.976, 5.812, 9.753], [4.791, 5.529, 7.643], [3.815, 5.499, 13.618], [5.92, 2.456, 11.616], [1.972, 9.331, 7.659], [1.638, 6.504, 6.704], [9.678, 5.1, 13.104], [9.779, 9.447, 11.528], [5.75, 4.084, 11.535], [9.27, 1.555, 6.376], [6.573, 7.714, 5.633], [1.882, 6.857, 10.538], [0.367, 1.914, 6.099], [4.869, 4.063, 5.448], [8.238, 3.015, 13.787], [4.868, 2.918, 7.782], [9.285, 6.987, 6.094], [3.149, 9.836, 8.651], [7.174, 4.703, 12.044], [9.59, 3.572, 8.42], [6.321, 9.27, 5.161], [4.74, 1.303, 11.668], [9.541, 9.507, 8.002], [1.467, 0.483, 10.544], [3.066, 2.214, 5.861], [3.875, 1.515, 12.977], [0.346, 6.641, 5.703], [4.794, 4.624, 19.802], [10.276, 1.657, 18.217], [10.169, 8.461, 20.108], [3.095, 0.726, 22.407], [6.618, 3.268, 19.239], [8.345, 9.818, 21.929], [3.113, 1.76, 18.652], [6.594, 7.412, 23.942], [6.306, 1.577, 17.848], [10.114, 0.107, 16.765], [6.46, 10.477, 16.466], [8.252, 9.682, 16.302], [10.095, 5.973, 22.419], [3.091, 4.599, 23.892], [8.348, 3.309, 23.515], [8.669, 8.663, 18.093], [4.846, 8.56, 23.513], [6.62, 0.279, 20.27], [1.346, 7.09, 22.126], [4.844, 1.844, 22.122], [4.845, 7.092, 22.124], [3.093, 9.85, 23.875], [6.297, 8.232, 19.388], [8.447, 9.877, 19.753], [6.67, 7.584, 16.8], [8.305, 8.822, 14.569], [5.241, 5.871, 18.19], [10.059, 5.725, 20.294], [10.093, 7.412, 23.941], [3.095, 5.973, 22.419], [1.519, 0.513, 18.375], [1.352, 4.459, 19.71], [8.256, 0.925, 18.31], [10.092, 0.549, 20.133], [6.594, 5.976, 22.416], [0.533, 0.611, 15.038], [10.099, 2.159, 23.935], [4.521, 2.665, 17.486], [8.345, 8.563, 23.514], [1.559, 9.405, 15.227], [8.35, 4.568, 21.936], [1.349, 1.843, 22.117], [1.34, 9.815, 21.928], [3.27, 3.236, 19.945], [6.597, 9.855, 23.885], [3.157, 8.507, 19.81], [4.85, 9.816, 21.929], [10.1, 4.602, 23.893], [10.062, 7.089, 18.626], [3.095, 2.156, 23.942], [6.55, 5.651, 20.377], [5.004, 6.111, 14.435], [4.84, 4.566, 21.936], [4.844, 3.309, 23.517], [9.812, 3.265, 19.462], [6.595, 4.602, 23.887], [1.47, 9.537, 19.801], [4.797, 9.569, 19.889], [8.215, 4.424, 19.829], [1.748, 2.063, 15.172], [8.344, 7.092, 22.124], [10.097, 0.724, 22.409], [6.595, 2.162, 23.938], [1.345, 8.559, 23.513], [6.595, 0.726, 22.41], [3.097, 7.41, 23.945], [10.094, 9.853, 23.884], [8.346, 1.843, 22.122], [8.223, 5.946, 18.392], [1.461, 3.01, 18.136], [1.348, 3.308, 23.515], [1.345, 4.564, 21.934], [1.144, 8.403, 18.033], [4.886, 8.202, 15.371], [4.43, 2.726, 15.11], [7.966, 0.022, 12.722], [8.742, 0.878, 14.876], [6.936, 2.583, 16.084], [3.109, 0.514, 20.355], [1.005, 4.543, 16.046], [3.085, 5.654, 20.27], [9.613, 2.848, 16.311], [0.533, 0.708, 12.958], [8.873, 7.342, 12.724], [6.762, 8.244, 12.07], [0.99, 5.667, 18.222], [6.61, 6.885, 18.295], [2.72, 7.138, 16.108], [1.358, 8.037, 16.329], [1.859, 2.85, 12.638], [4.685, 0.34, 18.355]]}, "structure_after_r2SCAN": {"cell_angstrom": [10.5, 10.5, 29.0], "elements": "O O Si O O O O O O Si Si O Si Si Si O O O Si O O O Si O O O Si Si O O Si O O O Si O Si O O Si O O O O O Si O Si O Si Si O O Si Si Si O O O O O Si O O O O Si Si O O O O Hf Hf O Hf O O Hf O Hf O O Hf Hf O Hf O Hf O O O O O O Hf O O O O O Hf O Hf O O Hf Hf O O Hf O O O O O O O O O Hf O O O O Hf O O Hf Hf Hf O O Hf O Hf Hf O O O O O Hf O O Sr Sr Sr O O O Sr O O O Sr O O V O V Sr O", "tags": "1000010001111101010001000001111010010001110111011001110010010001001010101112121211112221212222111111221111212121222121221211221211112222222211221111111111111111111", "positions_angstrom": [[5.353, 4.496, 9.998], [2.27, 1.735, 8.246], [4.449, 5.534, 6.048], [8.019, 7.15, 5.055], [8.524, 3.012, 6.28], [1.094, 4.074, 10.131], [5.318, 6.712, 5.307], [0.569, 9.319, 8.495], [6.514, 10.289, 7.546], [2.679, 0.718, 9.451], [2.741, 7.567, 11.674], [5.794, 8.674, 9.555], [8.173, 2.068, 15.221], [0.687, 9.863, 11.419], [6.81, 8.898, 8.363], [9.127, 3.179, 11.137], [5.598, 1.404, 5.682], [8.317, 9.068, 8.971], [6.651, 0.181, 5.947], [6.735, 7.722, 7.253], [9.37, 0.597, 7.699], [5.566, 10.325, 11.621], [8.494, 4.187, 7.392], [1.124, 5.967, 8.171], [9.398, 8.479, 6.746], [2.342, 7.92, 7.024], [1.857, 1.486, 6.658], [9.922, 3.991, 9.977], [3.777, 1.353, 10.437], [2.695, 6.617, 12.963], [8.528, 3.877, 12.588], [7.057, 4.287, 8.093], [10.363, 6.551, 15.6], [2.818, 5.676, 5.954], [5.484, 4.293, 8.437], [2.596, 4.215, 14.084], [4.62, 2.615, 6.18], [8.17, 0.663, 5.511], [8.886, 5.684, 6.976], [5.657, 8.722, 11.172], [1.941, 8.93, 11.877], [4.381, 4.532, 12.279], [1.88, 10.378, 6.426], [4.272, 7.939, 11.426], [9.881, 5.675, 10.119], [1.018, 5.714, 9.745], [4.791, 5.529, 7.643], [3.583, 5.348, 13.511], [5.909, 2.424, 11.515], [1.972, 9.331, 7.659], [1.638, 6.504, 6.704], [9.68, 4.802, 13.125], [9.913, 9.0, 11.113], [5.706, 4.048, 11.508], [9.27, 1.555, 6.376], [6.573, 7.714, 5.633], [2.023, 6.707, 10.476], [0.367, 1.914, 6.099], [4.869, 4.063, 5.448], [8.035, 2.859, 13.75], [4.868, 2.918, 7.782], [9.285, 6.987, 6.094], [3.149, 9.836, 8.651], [7.145, 4.633, 12.047], [9.59, 3.572, 8.42], [6.321, 9.27, 5.161], [4.773, 1.253, 11.76], [9.541, 9.507, 8.002], [1.368, 0.472, 10.39], [3.066, 2.214, 5.861], [4.037, 1.533, 13.122], [0.346, 6.641, 5.703], [4.64, 3.882, 19.278], [10.171, 1.215, 17.822], [9.96, 7.908, 19.698], [2.934, 0.127, 21.928], [6.628, 2.54, 18.976], [8.184, 9.219, 21.45], [2.93, 1.23, 18.32], [6.432, 6.814, 23.463], [6.166, 0.903, 17.622], [10.018, -0.374, 16.437], [6.359, 9.84, 16.113], [8.234, 9.257, 15.976], [9.933, 5.375, 21.94], [2.93, 4.001, 23.413], [8.187, 2.71, 23.036], [8.433, 8.078, 17.676], [4.685, 7.962, 23.034], [6.423, -0.37, 19.67], [1.185, 6.491, 21.647], [4.682, 1.246, 21.643], [4.684, 6.493, 21.645], [2.931, 9.251, 23.396], [5.779, 7.506, 18.592], [8.354, 9.318, 19.313], [6.631, 6.786, 16.197], [8.985, 8.725, 14.213], [5.194, 4.961, 17.498], [9.895, 5.187, 19.85], [9.932, 6.813, 23.462], [2.934, 5.374, 21.94], [1.362, 0.007, 17.983], [1.22, 3.93, 19.269], [8.146, 0.328, 17.851], [9.948, -0.007, 19.701], [6.433, 5.377, 21.937], [0.307, -0.035, 14.642], [9.937, 1.56, 23.456], [4.489, 2.349, 17.58], [8.184, 7.965, 23.035], [1.615, 8.932, 14.913], [8.189, 3.969, 21.457], [1.188, 1.245, 21.638], [1.179, 9.217, 21.449], [2.999, 2.593, 19.717], [6.436, 9.257, 23.406], [2.915, 7.908, 19.275], [4.689, 9.218, 21.45], [9.938, 4.003, 23.414], [9.861, 6.509, 18.215], [2.934, 1.557, 23.463], [6.361, 5.048, 19.844], [4.733, 5.759, 14.526], [4.679, 3.967, 21.457], [4.683, 2.71, 23.038], [9.752, 2.707, 19.164], [6.434, 4.004, 23.408], [1.268, 8.982, 19.341], [4.555, 8.941, 19.386], [8.092, 3.839, 19.39], [1.168, 1.647, 14.838], [8.182, 6.494, 21.646], [9.936, 0.126, 21.93], [6.434, 1.563, 23.459], [1.184, 7.961, 23.034], [6.434, 0.128, 21.931], [2.936, 6.811, 23.466], [9.933, 9.255, 23.405], [8.185, 1.245, 21.643], [8.1, 5.322, 17.91], [1.37, 2.519, 17.708], [1.186, 2.71, 23.036], [1.184, 3.966, 21.455], [0.828, 7.912, 17.596], [4.596, 8.005, 15.544], [4.788, 3.504, 15.375], [8.139, -0.171, 12.383], [8.569, 0.61, 14.647], [6.729, 2.091, 15.952], [2.969, -0.117, 19.897], [0.626, 4.106, 15.584], [2.996, 5.038, 19.713], [9.298, 2.527, 16.289], [0.245, 0.374, 12.607], [9.011, 7.063, 12.471], [6.915, 8.2, 11.958], [0.778, 5.147, 17.774], [6.432, 6.151, 17.698], [2.584, 6.637, 15.974], [1.203, 7.526, 15.928], [1.867, 2.406, 12.636], [4.419, -0.252, 17.817]]}, "run_times": ["melt and quench of 2 cells with the learned potential PET-MAD, 64 runs (163 atoms): 2,560 to 5,248 s each on 4 vCPUs (AMD EPYC, Intel Xeon).", "r²SCAN relaxation, 128 runs (163 atoms): 107 to 1,574 s each on 16 vCPUs (AMD EPYC, Intel Xeon).", "HSE06 single point, 4 runs (163 atoms): 439 to 1,027 s each on 16 vCPUs (AMD EPYC, Intel Xeon)."]}